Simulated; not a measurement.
{"step": "SiH4* → SiH3* + H*", "face": "C54-TiSi₂(131)", "about": "Part of a network of reactions for the thermal atomic layer deposition of TiSi2 on itself. The slab was cut from the crystal at rev-vdW-DF2's lattice (a = 4.805, b = 8.267, c = 8.541 Å), and is 7.5 Å thick, with its lowest 50% of atoms held and Si and Ti outermost. In rev-vdW-DF2 its surface energy is 10% above that of the lowest face that was tried, (111), at chemical potentials midway between those of the film's equilibria with its two neighbouring solids. In rev-vdW-DF2's tests of this slab with Cl, CO and an adatom, a finer k-mesh than the energies' moved an energy of adsorption by up to 0.01 eV (0.8%), a wider cell (where the site was the same) by 0.008 eV (0.5%), and more held layers by 0.01 eV (0.7%), where the percentages are of those energies' mean size. By rev-vdW-DF2's static energies this ending would take up more Si even at the film's Si-poor limit, so a lone fragment here binds to a face that would probably be partly covered. The film is taken to be this form of the crystal, though it may grow in another, or be amorphous.", "method": "Plane-wave PAW DFT in our DFT code. rev-vdW-DF2 made the structures and vibrations, from starts that learned potentials proposed, and r²SCAN+rVV10, optB88-vdW and RPBE are single points on those structures. optB88-vdW is close kin to rev-vdW-DF2, so their agreement shows little, and RPBE has no dispersion, so it binds large fragments too weakly. A star marks what is adsorbed. Each fragment is alone in its cell on a clean face, where a film that grows is crowded and rough. Energies are electronic, with no zero-point energy unless they say so. The slab is Ti24Si48, with its lowest 36 atoms held, in a cell of 1.11 nm² by 25 Å, with a dipole correction. Its k-mesh is 2×2 shifted for structures and 3×3 shifted for energies, which are extrapolated from a Gaussian smearing of 0.2 eV. Each energy had a search for lower electronic states. rev-vdW-DF2's also tested for a magnet, and the other methods have spin only where it found one. Wavenumbers are with the slab held still, so by the reduced mass the stretch of a bond to one of its atoms is too low, by up to about half where that atom is much the lighter. Reactants and products are each at their lowest found, and apart, from runs that aren't among those timed here. For a metal complex that any cycle doses, a whole silane, H2, O2, O3 and N2O, that is only among the forms in which it lands from the gas. Free molecules and solids were relaxed in rev-vdW-DF2 too, in cells and meshes of their own, and each method has one cutoff for them and the slab. Atoms count as bonded within 1.22 times the sum of their covalent radii plus 0.1 Å, and hollows of different stacking aren't told apart.", "search": "The learned potential PET-MAD began 18 scans and 40 guesses with the bonds half made, and refined the lowest, which it also tried at 24 other places. Another learned potential climbed from 32 copies of the lowest tops. DFT tried 3 of the lowest paths, and a lower one may exist. Moves between sites and conformers are taken to be faster than the step. One calculator jumped between all these structures, which is the likely cause of any warning on its trajectory's energy.", "known_errors": ["Against 15 barriers of small molecules on Ru, Rh, Ir and NiAl, derived from measurements (three are those of functionals that match molecular beams, one of them RPBE), the mean absolute error was 0.41 eV (46% of the mean size) in rev-vdW-DF2, 0.50 (55%) in r²SCAN+rVV10, 0.35 (39%) in optB88-vdW and 0.16 (18%) in RPBE. On average rev-vdW-DF2 put the 7 from the gas 0.56 eV (77%) too low, the 5 splittings on the surface 0.29 eV (31%) too low and the 3 recombinations 0.28 eV (22%) too high. In rev-vdW-DF2, 29 differences between them of over 0.2 eV (0.87 on average) were 58% off, and 86% had the right sign. So rev-vdW-DF2 missed our pass mark (0.2 eV and 25%, with differences under 50% off and 85% right in sign). RPBE met it. Trends between faces are barely tested. No measured case had a halogen, a precursor or a large ligand, or was on Mo or a silicide.", "A random 162 steps were searched again on PET-MAD alone, about three times as hard and from another seed. In rev-vdW-DF2 its top was over 0.1 eV lower (about 14% of a typical barrier) in 24, and that much higher in 11. Only 10 of the lower ones were converged saddles that lead to the products, and those were at most 0.5 eV lower.", "As a test of the program alone, VASP made r²SCAN+rVV10 single points on the same structures for 1099 steps of smaller fragments without spin. Its barriers differed from our DFT code's by a mean 0.004 eV (0.6% of their mean size), and by at most 0.03."], "outcome": "The top is a saddle that was converged on DFT's forces, with a negative curvature along its mode. DFT relaxations from its two sides gave the structures before and after it. Those could stop at 0.05 eV/Å, so either may be a shelf and no true minimum.", "top_above_the_reactants_eV": {"rev-vdW-DF2": 0.07, "r²SCAN+rVV10": 0.09, "optB88-vdW": 0.09, "RPBE": 0.06, "range": "0.03 eV, of values near zero (0.02 eV without RPBE)"}, "top_above_the_free_molecule_eV": {"rev-vdW-DF2": -1.04, "r²SCAN+rVV10": -1.1, "optB88-vdW": -0.92, "RPBE": -0.37, "range": "0.73 eV, 85% of their mean size (0.18 eV without RPBE)", "signs": "agree"}, "reaction_energy_eV": {"rev-vdW-DF2": -0.57, "r²SCAN+rVV10": -0.65, "optB88-vdW": -0.52, "RPBE": -0.57, "range": "0.13 eV, 23% of their mean size (0.13 eV without RPBE)", "signs": "agree"}, "rates": {"about": "By transition-state theory, at kT/h over the highest in free energy of the top and the two sides, with no tunnelling, diffusion or count of equivalent paths. Where two fragments meet, a constant is per site, and is to be multiplied by both coverages. The adsorbate's atoms vibrate harmonically on a rigid slab, with imaginary modes and those under 50 cm⁻¹ raised to that, which understates the entropy of what is loosely bound.", "°C": [200, 300, 400], "forward": {"rev-vdW-DF2_zero_point_change_to_the_top_eV": -0.07, "rev-vdW-DF2_prefactor_over_the_top_at_300_°C_per_s": "8.1e+12", "log10_rate_constant_per_s": {"rev-vdW-DF2": [12.8, 12.9, 13.0], "r²SCAN+rVV10": [12.7, 12.8, 12.8], "optB88-vdW": [12.6, 12.7, 12.8], "RPBE": [12.9, 13.0, 13.0], "range": [0.3, 0.3, 0.2], "range_without_RPBE": [0.2, 0.2, 0.2]}}, "backward": {"rev-vdW-DF2_zero_point_change_to_the_top_eV": -0.01, "rev-vdW-DF2_prefactor_over_the_top_at_300_°C_per_s": "2.6e+13", "log10_rate_constant_per_s": {"rev-vdW-DF2": [6.6, 7.9, 8.8], "r²SCAN+rVV10": [5.6, 7.0, 8.0], "optB88-vdW": [7.0, 8.2, 9.0], "RPBE": [6.7, 7.9, 8.8], "range": [1.4, 1.2, 1.0], "range_without_RPBE": [1.4, 1.2, 1.0]}}, "from_the_gas": {"about": "Of an ideal gas that is trapped at every collision, and then either leaves or takes this step, on 15 sites a nm².", "collisions_per_site_and_s_at_10_Pa": [14000.0, 13000.0, 12000.0], "log10_chance_per_collision": {"rev-vdW-DF2": [0.0, 0.0, 0.0], "r²SCAN+rVV10": [0.0, 0.0, 0.0], "optB88-vdW": [0.0, 0.0, 0.0], "RPBE": [0.0, -0.1, -0.2], "range": [0.0, 0.1, 0.2], "range_without_RPBE": [0.0, 0.0, 0.0]}}}, "in_rev-vdW-DF2": {"apart": {"SiH4*": "Si to 2 Ti; H to 1 Ti (×2)", "H*": "H to 2 Ti", "SiH3*": "Si to 3 Si and 2 Ti; H to 1 Ti (×2)"}, "along_the_path": {"before": {"eV_against_the_top_on_the_structures_mesh": -0.08, "parting_Si1–H5_Å": 1.66, "bonded": "Si to 2 Ti; H to 1 Ti (×2)"}, "top": {"eV_against_the_top_on_the_structures_mesh": 0.0, "parting_Si1–H5_Å": 2.0, "bonded": "Si to 2 Ti; H to 1 Ti (×2)"}, "after": {"eV_against_the_top_on_the_structures_mesh": -0.13, "parting_Si1–H5_Å": 2.67, "bonded": "Si to 1 Si and 2 Ti; H to 1 Ti; H to 1 Si and 1 Ti"}}, "at_the_top": {"bonds_to_the_slab_Å": {"Si1–Ti(s)": [2.6, 2.77], "H2–Ti(s)": [1.93], "H5–Ti(s)": [1.84]}, "own_bonds_Å": {"Si1–H2": 1.62, "Si1–H3": 1.51, "Si1–H4": 1.5}, "bader_charge_e": -0.7, "bader_charges_e": {"Si1": 1.66, "H2": -0.66, "H3": -0.66, "H4": -0.64, "H5": -0.4}, "work_function_eV": {"clean": 4.38, "with_it": 4.58}, "d_band_centre_of_the_bonded_atoms_when_clean_eV": 1.09, "largest_move_of_a_slab_atom_Å": 0.26, "wavenumbers_cm-1": "585i 93 183 263 343 475 532 665 801 915 1219 1371 1540 2045 2110", "structure_Å": "Si1 0.00 0.00 1.80; H2 -0.31 1.58 1.87; H3 -1.25 -0.49 2.48; H4 1.06 0.01 2.86; H5 0.60 -1.75 1.03; Ti(s) 0.52 -0.88 -0.59; Ti(s) -0.36 2.06 -0.01"}}, "run_times": ["a search for a fragment's poses with the learned potential PET-MAD (77 atoms): 301 s on 16 vCPUs (AMD EPYC).", "a search for a step's saddles with the learned potential PET-MAD (77 atoms): 444 s on 16 vCPUs (Intel Xeon).", "rev-vdW-DF2 search for a saddle and its ends in our DFT code, with the learned potential PET-MAD choosing the steps (77 atoms): 675 s on 16 vCPUs (Intel Xeon).", "rev-vdW-DF2 relaxation of a slab in our DFT code (72 atoms): 31 s on 16 vCPUs (AMD EPYC).", "rev-vdW-DF2 single point on a slab in our DFT code, with a search for lower electronic states, 3 runs (72 to 77 atoms): 14 to 344 s each on 16 vCPUs (AMD EPYC).", "r²SCAN+rVV10 single point on a slab in our DFT code, with a search for lower electronic states, 2 runs (72 to 77 atoms): 104 to 508 s each on 16 vCPUs (AMD EPYC, Intel Xeon).", "optB88-vdW single point on a slab in our DFT code, with a search for lower electronic states, 2 runs (72 to 77 atoms): 31 to 67 s each on 16 vCPUs (AMD EPYC, Intel Xeon).", "RPBE single point on a slab in our DFT code, with a search for lower electronic states, 2 runs (72 to 77 atoms): 27 to 40 s each on 16 vCPUs (AMD EPYC, Intel Xeon).", "searches for saddles and their ends with a learned potential, and not DFT (77 atoms): 23 s on one shared H100.", "rev-vdW-DF2 force constants of an adsorbate by finite differences in our DFT code (77 atoms): 957 s on 16 vCPUs (Intel Xeon)."]}